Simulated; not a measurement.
{"formula": "In2Te2Se", "space_group": "Cc", "property": "point defect", "of": {"defect": "Sn on In's site", "site": ["In", "4a", 0.046, 0.2575, 0.5094]}, "method": {"name": "r²SCAN+rVV10 supercell at one k-point, searched from several starting structures in PBEsol, corrected for its size, and set against HSE06's band edges", "program": "VASP 6.6.1, with our DFT code for the band edges and the permittivity, and pydefect 0.10.1 for the correction", "known_error": "Twenty donors' levels were 0.15 eV from measured ones on average, but the seven deeper than 0.1 eV were 0.4 off and the worst 1.4; formation energies were 0.5 eV off for Schottky and Frenkel pairs, nearly all in halides, and a like calculation of neutral oxygen vacancies was 0.8 eV off."}, "notes": ["Charges from +1 to −1 were calculated, in a supercell of 50 atoms whose images lie 12.2 Å apart. There, at one mean-value k-point, away from Γ, VASP relaxed twelve defect structures with PBEsol, and then, with r²SCAN+rVV10, the best at each charge that the defect held. A relaxation stops, often at its first step in the second functional, once it is predicted to gain under 4 meV more in the first or 8 meV in the second, and that gain is counted. One that runs out of steps may have up to 50 meV left. The size correction (after Kumagai and Oba) uses a static permittivity of 10.8 to 15.1 by axis. Of two sites it is on the one that is lowest at a charge of +1, by 0.08 eV in PBEsol. Its other charges were started only there, and on another site its levels may differ.", "Only the nearest neighbours are listed, so longer bonds may be left out.", "The remaining notes are on the crystal's structure and ground state.", "The gap in r²SCAN+rVV10 is typically 20 to 30% too narrow, by our tests.", "With spin–orbit coupling a gap in r²SCAN+rVV10 is usually too narrow, so it needn't be nearer the real one than the gap without."], "caution": "Some of these results are doubtful; see the notes after them.", "structure": {"cell": {"a": 7.445, "b": 12.829, "c": 7.536, "beta": 109.44}, "sites": [["In", "4a", 0, 0.0895, 0], ["In", "4a", 0.046, 0.2575, 0.5094], ["Te", "4a", 0.1494, 0.2773, 0.9034], ["Te", "4a", 0.1939, 0.076, 0.3937], ["Se", "4a", 0.1397, 0.4185, 0.3629]], "relaxed_in": "r²SCAN+rVV10", "starting_structure": "a calculated one, made by putting other elements into a structure from the Materials Project or the Crystallography Open Database and relaxing it with the learned potential PET-OMat"}, "values": {"host_band_gap_eV": 1.69, "stable_charges": null, "transition_levels": [{"charges": "+1/0", "above_valence_band_eV": null, "below_conduction_band_eV": null}, {"charges": "0/-1", "above_valence_band_eV": null, "below_conduction_band_eV": null}], "formation_energy_with_fermi_level_at_valence_band_top_eV": {"+1": -0.32, "0": null, "-1": 2.12}, "formation_energy_with_fermi_level_in_mid_gap_eV": null, "growth_for_these_energies": {"favours_the_defect": "most", "chemical_potentials_from_elements_at_0_K_eV": {"Sn": -0.57, "In": -1.03}, "in_equilibrium_with": ["the phases into which the crystal would decompose, in its place", "solid In₂Te₃ from our own calculations", "solid In₂Te₅ from the Materials Project", "solid Sn₃Te₄ from Alexandria"]}, "unpaired_electrons": {"+1": 0, "0": 1, "-1": 0}}, "ground_state": {"method": "r²SCAN+rVV10", "program": "our DFT code", "energy_above_hull_meV_per_atom": 11, "magnetic_order": "none"}, "notes_on_the_results": {"notes": ["Aligned by the mean electrostatic potential, HSE06's valence-band top lies 0.24 eV below r²SCAN+rVV10's, and its conduction-band bottom 0.16 eV above r²SCAN+rVV10's, whose gap is 1.28 eV with the supercell's settings. These values leave out spin–orbit coupling, which narrows the ground state's gap by 0.17 eV. Unless it is said below, a deep level stays put while those edges move, so its depth changes by that edge's shift.", "The charges' crossing (+1/−1) lies 1.22 eV above the valence-band top.", "At a charge of +1, it has 1 Se at 2.52 Å and 3 Te at 2.82 Å, where In had 1 Se at 2.55 Å and 3 Te at 2.83 Å. At a charge of −1, it has 1 Se at 2.66 Å and 3 Te at 3.03 to 3.18 Å, where In had 1 Se at 2.55 Å and 3 Te at 2.83 Å, and lies 0.6 Å off the site. At a charge of 0 the defect has the localised electron. 25% of its orbital is on one Sn, with 42% in all on three Te and 13% on one Se nearby. The Sn's bond to Se, of 2.52 Å, lengthens by 0.09 Å, and its 3 bonds to Te, of 2.82 Å, lengthen by between 0.12 and 0.18 Å. Farther out, one Se at 6.18 Å moves most, by 0.39 Å outwards.", "These energies put the crystal 11 meV per atom above its competing phases of other formulas, which is within the functional's error, so it is taken as level with them, which narrows the chemical potentials' range or fixes them.", "The following capture's numbers are only for information, and aren't settled, since the energy of one of its two charges isn't. At a charge of 0 the defect can capture a hole from the valence-band top, which frees 1.08 eV. The atoms then move, by 5.5 amu^½ Å in mass-weighted distance, and give 0.37 eV to phonons, so the emission peaks at 0.70 eV. Of that relaxation, 0.06 eV is the correction for the cell's size, mostly for the ions' polarisation beyond it. The motion and its forces are only those within the cell. By the forces that set off that motion, the phonons' mean energy is 15 meV, and so the Huang–Rhys factor is 25. That makes the band 0.17 eV wide at half its height in the cold, and 0.33 eV at 300 K. The two states' parabolas cross 0.33 eV up, which is the classical barrier to capture without light. Any error in HSE06's gap passes into these energies.", "At a charge of 0 the electron is loosely trapped. In our tests such ones came out up to 1.1 eV deeper than in HSE06, so that charge's energy and levels aren't settled. That charge may be the lowest in mid-gap, so the energy there isn't settled.", "These numbers aren't settled, and are only for information. The charges that came out stable are +1, 0 and −1. With the Fermi level at the valence-band top, the formation energy came out at 0.75 eV at a charge of 0. A localised carrier's energy is from an orbital of the distorted cell without it, and moves with its band edge from r²SCAN to HSE06. Counted from the valence-band top, the runs put the level (+1/0) at 1.07 eV and the level (0/−1) at 1.37 eV. In mid-gap the formation energy came out at 0.52 eV.", "With the Fermi level less than 0.32 eV above the valence-band top its energy is below zero, so it would form until it had pushed the Fermi level back."]}, "run_times": {"this_property": ["Our DFT code, r²SCAN single point, 2 runs (10 atoms): 18 s (3×3×3 k-mesh) and 29 s (5×5×5 k-mesh) on 4 vCPUs.", "Our DFT code, r²SCAN single point with band energies, 3 runs (10 atoms): from 8 s (3×3×3 k-mesh, bands at 5 k-points) to 52 s (3×3×3 k-mesh, bands at 76 k-points) on 4 vCPUs, summing to 79 s.", "Our DFT code, HSE06 single point with band energies (10 atoms, 60 k-points, bands at 3 k-points): 2.7 min on 32 vCPUs (Intel Xeon).", "Our DFT code, r²SCAN DFPT Γ-point phonons, permittivity and Born charges with their ground state (10 atoms, 84 k-points, 135-point k-mesh for the density and further k-points of its own for the field's response): 7.0 min on 4 vCPUs (AMD EPYC).", "pydefect, finite-size charge corrections, 18 runs: 2 to 3 s each on 4 vCPUs (AMD EPYC), summing to 44 s.", "Its runs, timed or not, include those on the perfect crystal, and any on an element, but not those behind its hull of competing phases."]}}